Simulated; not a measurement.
{"formula": "La3AsO6", "space_group": "Cmc2_1", "property": "electric field gradients and quadrupole couplings", "method": {"name": "r²SCAN", "program": "dft", "known_error": "In our tests on 74 crystals, 83 quadrupole couplings of various elements lay typically 10% from the measured ones, and within 25% four times in five, though small ones can be far off."}, "notes": ["The gradients are for atoms at rest. Vzz is the tensor's principal value of largest size. A coupling is the size of eQVzz/h, for the isotope's tabulated quadrupole moment Q (Stone, IAEA, INDC(NDS)-0833, 2021). A site's number counts its element's sites in the structure's order.", "The remaining notes are on the crystal's structure and ground state.", "The gap in r²SCAN is typically 20 to 30% too narrow, by our tests."], "values": {"sites": {"La1": {"Vzz_1e21_V_per_m2": -16.9, "asymmetry": 0.45, "isotope": "139La", "quadrupole_coupling_size_MHz": 84.2, "highest_NQR_line_MHz": 17.7}, "La2": {"Vzz_1e21_V_per_m2": -25.7, "asymmetry": 0.78, "isotope": "139La", "quadrupole_coupling_size_MHz": 128, "highest_NQR_line_MHz": 25.6}, "As": {"Vzz_1e21_V_per_m2": -24.2, "asymmetry": 0.0, "Vzz_axis": "at 60° to its shortest bond (to O)", "isotope": "75As", "quadrupole_coupling_size_MHz": 182, "highest_NQR_line_MHz": 90.8}, "O1": {"Vzz_1e21_V_per_m2": -1.14, "asymmetry": 0.57, "isotope": "17O", "quadrupole_coupling_size_MHz": 0.703, "highest_NQR_line_MHz": 0.2}, "O2": {"Vzz_1e21_V_per_m2": 7.63, "asymmetry": 0.19, "isotope": "17O", "quadrupole_coupling_size_MHz": 4.73, "highest_NQR_line_MHz": 1.41}, "O3": {"Vzz_1e21_V_per_m2": 8.76, "asymmetry": 0.14, "isotope": "17O", "quadrupole_coupling_size_MHz": 5.42, "highest_NQR_line_MHz": 1.62}, "O4": {"Vzz_1e21_V_per_m2": 0.99, "asymmetry": 0.74, "isotope": "17O", "quadrupole_coupling_size_MHz": 0.613, "highest_NQR_line_MHz": 0.169}}}, "structure": {"cell": {"a": 9.345, "b": 11.714, "c": 6.206}, "sites": [["La", "4a", 0, 0.0998, 0], ["La", "8b", 0.197, 0.3913, 0.0396], ["As", "4a", 0, 0.3267, 0.5965], ["O", "4a", 0, 0.2814, 0.1247], ["O", "4a", 0, 0.4549, 0.7615], ["O", "8b", 0.1455, 0.2498, 0.7169], ["O", "8b", 0.1626, 0.0107, 0.2707]], "relaxed_in": "r²SCAN", "starting_structure": "a calculated one from the Alexandria database"}, "ground_state": {"method": "r²SCAN", "program": "dft", "energy_above_hull_meV_per_atom": 43, "magnetic_order": "none"}, "notes_on_the_results": {"notes": ["Among the atoms of As, Vzz lies along 2 different directions.", "By Löwdin's projections, As's p orbital along the axis of Vzz holds 1.00 electrons, and the two across it 0.61 each on average. These counts move charge from anions to cations, so they compare only between sites with like neighbours, and to about 0.03 electron. In our tests such counts followed large changes of a gradient, but not always those of about 10%."]}, "run_times": {"this_property": ["r²SCAN single point with electric field gradients (20 atoms, 120 k-points): 34 s on 4 vCPUs (AMD EPYC).", "r²SCAN single point (20 atoms, 120 k-points): 54 s on 4 vCPUs (AMD EPYC).", "Together these used 5.9 vCPU-minutes."]}}